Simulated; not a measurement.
{"material": "amorphous Si₀.₆Be₀.₄O₁.₆ on 4H-SiC", "family": "amorphous insulators on GaN and silicon carbide", "design": {"channel": "4H-SiC", "host": "Si", "guest": "Be", "share": 0.4, "nitrogen": 0}, "what": "one periodic stack of amorphous Si₀.₆Be₀.₄O₁.₆ and 4H-SiC(0001), with two interfaces", "formula": "Be18C120H24O84Si147", "method": "Quenched from the melt with the learned potential PET-MAD, and partly relaxed in r²SCAN with the channel's inner planes held. The barriers use this stack's line-up, HSE06 edges for the channel, and dielectric-dependent PBE0 edges for the vibrating glass. The channel is two mirrored halves, whose backs are capped with hydrogen and face each other across a gap.", "check_against_measurements": {"summary": "Barriers for holes were compared with 18 photoemission values from three groups, mostly of simple oxides on GaN. A change of insulator within one group's values was 0.63 eV off, against 1.03 eV for predicting no change, but among the metal oxides alone it was hardly better than predicting no change. Barriers for electrons failed the same check (1.6 eV off, no better than no change), and oxynitrides, the interface's own dipole and the other properties are unchecked.", "properties": {"barrier for holes": {"bar": "missed, with an error in a change of 0.63 eV, where 0.5 was allowed and predicting no change gives 1.03", "least_change_taken_as_resolved": "0.65 eV"}}, "failed": {"barrier for electrons": "an error in a change of 1.63 eV, against a bar of 0.50 and 1.60 for predicting no change"}}, "known_limit": "Against 12 measured cases on GaN and SiC, ten of this method's conduction edges were within about 0.8 eV, as often high as low. MgO's was about 3 eV too low, and that of an oxide of Al and Ti 1.5 eV too high. So a change in the barrier for electrons between insulators was no better than predicting none.", "caveats": ["By our own rule, a cell is partly crystallised if its cations' strongest Bragg peak is over half a perfect crystal's. Glassy ones have 0.15 to 0.4 of it, and some lie between.", "The hybrid's gaps of these glasses can miss those of real films by about 2 eV either way. Silica's is 9.9 eV against a measured 8.9 (Afanas'ev and Stesmans, 2000), and MgO's barriers on GaN are 2.3 eV for holes and 0.1 for electrons, against a measured 1.2 and 2.8 (Supardan and colleagues, 2019)."], "against_photoemission": "This very pair wasn't compared. In the check's SiO₂ on 4H-SiC, the insulator's conduction edge over the channel's valence edge is 0.13 eV above one group's measured value, and the barrier for holes is 0.88 eV above one group's measured value. This design may miss by another amount.", "quench_ps": 13.8, "partly_crystallised": false, "strongest_bragg_peak_of_the_cations": 0.188, "barriers_ev": {"electrons": 1.706, "holes": 4.424}, "r2scan_gap_at_one_k_point_ev": 2.577, "largest_force_left_ev_angstrom": 0.111, "structure_from_learned_potential": {"lattice_angstrom": [[9.228, 5.328, 0.0], [-9.228, 5.328, 0.0], [0.0, 0.0, 46.311]], "sites_fractional": [["Si", 0.9929, 0.4968, 0.5912], ["Si", 0.1681, 0.8317, 0.591], ["Si", 0.0006, 0.0065, 0.5902], ["Si", 0.1653, 0.336, 0.592], ["Si", 0.3316, 0.6704, 0.5923], ["Si", 0.3262, 0.1632, 0.5922], ["Si", 0.4979, 0.504, 0.5929], ["Si", 0.6687, 0.8386, 0.5922], ["Si", 0.5069, 0.0048, 0.5912], ["Si", 0.6623, 0.3364, 0.5928], ["Si", 0.8376, 0.6729, 0.5939], ["Si", 0.8343, 0.1713, 0.5891], ["C", 0.1631, 0.6638, 0.578], ["C", 0.336, 0.0011, 0.5789], ["C", 0.167, 0.1704, 0.5774], ["C", 0.3326, 0.5043, 0.5789], ["C", 0.5002, 0.8345, 0.5782], ["C", 0.4939, 0.3335, 0.5794], ["C", 0.6683, 0.6703, 0.5799], ["C", 0.8332, 0.0019, 0.5771], ["C", 0.6672, 0.1725, 0.5772], ["C", 0.83, 0.503, 0.5788], ["C", 0.0031, 0.8379, 0.5787], ["C", 0.0004, 0.3359, 0.5774], ["Si", 0.1659, 0.6657, 0.5373], ["Si", 0.334, 0.0005, 0.5376], ["Si", 0.1671, 0.1675, 0.5371], ["Si", 0.3333, 0.5009, 0.5378], ["Si", 0.5, 0.8332, 0.5375], ["Si", 0.4985, 0.3332, 0.5381], ["Si", 0.667, 0.6673, 0.5382], ["Si", 0.8331, 0.9998, 0.5369], ["Si", 0.6665, 0.1679, 0.537], ["Si", 0.8325, 0.5006, 0.5379], ["Si", 0.0003, 0.8338, 0.5376], ["Si", 0.0002, 0.3339, 0.537], ["C", 0.1667, 0.5, 0.5239], ["C", 0.3333, 0.8333, 0.5239], ["C", 0.1667, 1.0, 0.5239], ["C", 0.3333, 0.3333, 0.5239], ["C", 0.5, 0.6667, 0.5239], ["C", 0.5, 0.1667, 0.5239], ["C", 0.6667, 0.5, 0.5239], ["C", 0.8333, 0.8333, 0.5239], ["C", 0.6667, 1.0, 0.5239], ["C", 0.8333, 0.3333, 0.5239], ["C", 0.0, 0.6667, 0.5239], ["C", 0.0, 0.1667, 0.5239], ["Si", 0.1667, 0.5, 0.483], ["Si", 0.3333, 0.8333, 0.483], ["Si", 0.1667, 1.0, 0.483], ["Si", 0.3333, 0.3333, 0.483], ["Si", 0.5, 0.6667, 0.483], ["Si", 0.5, 0.1667, 0.483], ["Si", 0.6667, 0.5, 0.483], ["Si", 0.8333, 0.8333, 0.483], ["Si", 0.6667, 1.0, 0.483], ["Si", 0.8333, 0.3333, 0.483], ["Si", 0.0, 0.6667, 0.483], ["Si", 0.0, 0.1667, 0.483], ["C", 0.1667, 0.6667, 0.4694], ["C", 0.3333, 0.0, 0.4694], ["C", 0.1667, 0.1667, 0.4694], ["C", 0.3333, 0.5, 0.4694], ["C", 0.5, 0.8333, 0.4694], ["C", 0.5, 0.3333, 0.4694], ["C", 0.6667, 0.6667, 0.4694], ["C", 0.8333, 0.0, 0.4694], ["C", 0.6667, 0.1667, 0.4694], ["C", 0.8333, 0.5, 0.4694], ["C", 0.0, 0.8333, 0.4694], ["C", 0.0, 0.3333, 0.4694], ["Si", 0.1667, 0.6667, 0.4286], ["Si", 0.3333, 0.0, 0.4286], ["Si", 0.1667, 0.1667, 0.4286], ["Si", 0.3333, 0.5, 0.4286], ["Si", 0.5, 0.8333, 0.4286], ["Si", 0.5, 0.3333, 0.4286], ["Si", 0.6667, 0.6667, 0.4286], ["Si", 0.8333, 0.0, 0.4286], ["Si", 0.6667, 0.1667, 0.4286], ["Si", 0.8333, 0.5, 0.4286], ["Si", 0.0, 0.8333, 0.4286], ["Si", 0.0, 0.3333, 0.4286], ["C", 1.0, 0.5, 0.4152], ["C", 0.1667, 0.8333, 0.4152], ["C", 0.0, 0.0, 0.4152], ["C", 0.1667, 0.3333, 0.4152], ["C", 0.3333, 0.6667, 0.4152], ["C", 0.3333, 0.1667, 0.4152], ["C", 0.5, 0.5, 0.4152], ["C", 0.6667, 0.8333, 0.4152], ["C", 0.5, 1.0, 0.4152], ["C", 0.6667, 0.3333, 0.4152], ["C", 0.8333, 0.6667, 0.4152], ["C", 0.8333, 0.1667, 0.4152], ["Si", 1.0, 0.5, 0.3743], ["Si", 0.1667, 0.8333, 0.3743], ["Si", 0.0, 0.0, 0.3743], ["Si", 0.1667, 0.3333, 0.3743], ["Si", 0.3333, 0.6667, 0.3743], ["Si", 0.3333, 0.1667, 0.3743], ["Si", 0.5, 0.5, 0.3743], ["Si", 0.6667, 0.8333, 0.3743], ["Si", 0.5, 1.0, 0.3743], ["Si", 0.6667, 0.3333, 0.3743], ["Si", 0.8333, 0.6667, 0.3743], ["Si", 0.8333, 0.1667, 0.3743], ["C", 0.1667, 0.6667, 0.3607], ["C", 0.3333, 0.0, 0.3607], ["C", 0.1667, 0.1667, 0.3607], ["C", 0.3333, 0.5, 0.3607], ["C", 0.5, 0.8333, 0.3607], ["C", 0.5, 0.3333, 0.3607], ["C", 0.6667, 0.6667, 0.3607], ["C", 0.8333, 0.0, 0.3607], ["C", 0.6667, 0.1667, 0.3607], ["C", 0.8333, 0.5, 0.3607], ["C", 0.0, 0.8333, 0.3607], ["C", 0.0, 0.3333, 0.3607], ["H", 0.1667, 0.6667, 0.3375], ["H", 0.3333, 0.0, 0.3375], ["H", 0.1667, 0.1667, 0.3375], ["H", 0.3333, 0.5, 0.3375], ["H", 0.5, 0.8333, 0.3375], ["H", 0.5, 0.3333, 0.3375], ["H", 0.6667, 0.6667, 0.3375], ["H", 0.8333, 0.0, 0.3375], ["H", 0.6667, 0.1667, 0.3375], ["H", 0.8333, 0.5, 0.3375], ["H", 0.0, 0.8333, 0.3375], ["H", 0.0, 0.3333, 0.3375], ["Si", 0.9996, 0.5044, 0.0], ["Si", 0.17, 0.8448, 0.9984], ["Si", 0.0004, 0.0008, 0.9985], ["Si", 0.1666, 0.34, 0.9987], ["Si", 0.3349, 0.6712, 0.0018], ["Si", 0.3395, 0.1724, 0.9991], ["Si", 0.5015, 0.5004, 0.9996], ["Si", 0.6649, 0.8363, 0.9997], ["Si", 0.5017, 0.0022, 0.0012], ["Si", 0.6713, 0.3381, 0.0015], ["Si", 0.8382, 0.6749, 0.9989], ["Si", 0.8345, 0.1726, 0.999], ["C", 0.1665, 0.6721, 0.0123], ["C", 0.3372, 0.0068, 0.0135], ["C", 0.17, 0.172, 0.0113], ["C", 0.3345, 0.5022, 0.0131], ["C", 0.5012, 0.8366, 0.0153], ["C", 0.5028, 0.3359, 0.0136], ["C", 0.6666, 0.6694, 0.0125], ["C", 0.8335, 0.0044, 0.0121], ["C", 0.6684, 0.1693, 0.0139], ["C", 0.8352, 0.5058, 0.014], ["C", 0.0033, 0.8384, 0.0141], ["C", 0.001, 0.3371, 0.0134], ["Si", 0.1659, 0.6678, 0.0539], ["Si", 0.3336, 0.0013, 0.0543], ["Si", 0.1672, 0.1674, 0.0534], ["Si", 0.3334, 0.5, 0.0542], ["Si", 0.5005, 0.8339, 0.0551], ["Si", 0.5002, 0.3334, 0.0545], ["Si", 0.6667, 0.6673, 0.0538], ["Si", 0.8332, 0.0008, 0.0536], ["Si", 0.6671, 0.1668, 0.0545], ["Si", 0.834, 0.5015, 0.0544], ["Si", 0.0007, 0.8341, 0.0541], ["Si", 0.0001, 0.3336, 0.0542], ["C", 0.1667, 0.5, 0.0678], ["C", 0.3333, 0.8333, 0.0678], ["C", 0.1667, 1.0, 0.0678], ["C", 0.3333, 0.3333, 0.0678], ["C", 0.5, 0.6667, 0.0678], ["C", 0.5, 0.1667, 0.0678], ["C", 0.6667, 0.5, 0.0678], ["C", 0.8333, 0.8333, 0.0678], ["C", 0.6667, 1.0, 0.0678], ["C", 0.8333, 0.3333, 0.0678], ["C", 0.0, 0.6667, 0.0678], ["C", 0.0, 0.1667, 0.0678], ["Si", 0.1667, 0.5, 0.1087], ["Si", 0.3333, 0.8333, 0.1087], ["Si", 0.1667, 1.0, 0.1087], ["Si", 0.3333, 0.3333, 0.1087], ["Si", 0.5, 0.6667, 0.1087], ["Si", 0.5, 0.1667, 0.1087], ["Si", 0.6667, 0.5, 0.1087], ["Si", 0.8333, 0.8333, 0.1087], ["Si", 0.6667, 1.0, 0.1087], ["Si", 0.8333, 0.3333, 0.1087], ["Si", 0.0, 0.6667, 0.1087], ["Si", 0.0, 0.1667, 0.1087], ["C", 0.1667, 0.6667, 0.1224], ["C", 0.3333, 0.0, 0.1224], ["C", 0.1667, 0.1667, 0.1224], ["C", 0.3333, 0.5, 0.1224], ["C", 0.5, 0.8333, 0.1224], ["C", 0.5, 0.3333, 0.1224], ["C", 0.6667, 0.6667, 0.1224], ["C", 0.8333, 0.0, 0.1224], ["C", 0.6667, 0.1667, 0.1224], ["C", 0.8333, 0.5, 0.1224], ["C", 0.0, 0.8333, 0.1224], ["C", 0.0, 0.3333, 0.1224], ["Si", 0.1667, 0.6667, 0.1631], ["Si", 0.3333, 0.0, 0.1631], ["Si", 0.1667, 0.1667, 0.1631], ["Si", 0.3333, 0.5, 0.1631], ["Si", 0.5, 0.8333, 0.1631], ["Si", 0.5, 0.3333, 0.1631], ["Si", 0.6667, 0.6667, 0.1631], ["Si", 0.8333, 0.0, 0.1631], ["Si", 0.6667, 0.1667, 0.1631], ["Si", 0.8333, 0.5, 0.1631], ["Si", 0.0, 0.8333, 0.1631], ["Si", 0.0, 0.3333, 0.1631], ["C", 1.0, 0.5, 0.1766], ["C", 0.1667, 0.8333, 0.1766], ["C", 0.0, 0.0, 0.1766], ["C", 0.1667, 0.3333, 0.1766], ["C", 0.3333, 0.6667, 0.1766], ["C", 0.3333, 0.1667, 0.1766], ["C", 0.5, 0.5, 0.1766], ["C", 0.6667, 0.8333, 0.1766], ["C", 0.5, 1.0, 0.1766], ["C", 0.6667, 0.3333, 0.1766], ["C", 0.8333, 0.6667, 0.1766], ["C", 0.8333, 0.1667, 0.1766], ["Si", 1.0, 0.5, 0.2175], ["Si", 0.1667, 0.8333, 0.2175], ["Si", 0.0, 0.0, 0.2175], ["Si", 0.1667, 0.3333, 0.2175], ["Si", 0.3333, 0.6667, 0.2175], ["Si", 0.3333, 0.1667, 0.2175], ["Si", 0.5, 0.5, 0.2175], ["Si", 0.6667, 0.8333, 0.2175], ["Si", 0.5, 1.0, 0.2175], ["Si", 0.6667, 0.3333, 0.2175], ["Si", 0.8333, 0.6667, 0.2175], ["Si", 0.8333, 0.1667, 0.2175], ["C", 0.1667, 0.6667, 0.2311], ["C", 0.3333, 0.0, 0.2311], ["C", 0.1667, 0.1667, 0.2311], ["C", 0.3333, 0.5, 0.2311], ["C", 0.5, 0.8333, 0.2311], ["C", 0.5, 0.3333, 0.2311], ["C", 0.6667, 0.6667, 0.2311], ["C", 0.8333, 0.0, 0.2311], ["C", 0.6667, 0.1667, 0.2311], ["C", 0.8333, 0.5, 0.2311], ["C", 0.0, 0.8333, 0.2311], ["C", 0.0, 0.3333, 0.2311], ["H", 0.1667, 0.6667, 0.2542], ["H", 0.3333, 0.0, 0.2542], ["H", 0.1667, 0.1667, 0.2542], ["H", 0.3333, 0.5, 0.2542], ["H", 0.5, 0.8333, 0.2542], ["H", 0.5, 0.3333, 0.2542], ["H", 0.6667, 0.6667, 0.2542], ["H", 0.8333, 0.0, 0.2542], ["H", 0.6667, 0.1667, 0.2542], ["H", 0.8333, 0.5, 0.2542], ["H", 0.0, 0.8333, 0.2542], ["H", 0.0, 0.3333, 0.2542], ["O", 0.9382, 0.319, 0.8672], ["O", 0.092, 0.3973, 0.8143], ["O", 0.0505, 0.6549, 0.7823], ["Si", 0.4863, 0.0445, 0.7515], ["Si", 0.1905, 0.375, 0.929], ["Be", 0.7092, 0.427, 0.9064], ["Si", 0.9341, 0.8828, 0.8841], ["O", 0.1888, 0.8786, 0.9642], ["O", 0.4726, 0.7793, 0.763], ["O", 0.564, 0.1675, 0.6733], ["Si", 0.2499, 0.7544, 0.6486], ["Be", 0.0047, 0.0335, 0.7884], ["O", 0.2019, 0.6207, 0.7436], ["Be", 0.7129, 0.9838, 0.7703], ["O", 0.3102, 0.4641, 0.6732], ["O", 0.3179, 0.0889, 0.6952], ["O", 0.8953, 0.1453, 0.7202], ["Si", 0.3329, 0.2474, 0.6928], ["Be", 0.9155, 0.7666, 0.6563], ["O", 0.0779, 0.9144, 0.6653], ["O", 0.3516, 0.3599, 0.8177], ["O", 0.0968, 0.1978, 0.7912], ["O", 0.3135, 0.3351, 0.922], ["O", 0.8208, 0.3708, 0.9169], ["O", 0.009, 0.0257, 0.6257], ["Si", 0.841, 0.1985, 0.6919], ["O", 0.1792, 0.8198, 0.626], ["O", 0.8831, 0.9393, 0.8218], ["O", 0.2329, 0.5327, 0.916], ["O", 0.9708, 0.3639, 0.7619], ["O", 0.7957, 0.7422, 0.8677], ["O", 0.4539, 0.8141, 0.9195], ["Be", 0.8265, 0.2275, 0.7449], ["O", 0.293, 0.1316, 0.628], ["Be", 0.95, 0.5858, 0.8096], ["Be", 0.0598, 0.3148, 0.785], ["O", 0.9923, 0.9883, 0.9643], ["O", 0.8663, 0.0008, 0.7647], ["O", 0.3642, 0.9384, 0.8623], ["Si", 0.4312, 0.0313, 0.6881], ["O", 0.3697, 0.3216, 0.7247], ["O", 0.18, 0.1956, 0.6722], ["Si", 0.4427, 0.3408, 0.941], ["Si", 0.832, 0.3461, 0.9517], ["O", 0.6798, 0.8721, 0.6277], ["Be", 0.5675, 0.2864, 0.6548], ["O", 0.8474, 0.6918, 0.9646], ["O", 0.8629, 0.7457, 0.6878], ["O", 0.9778, 0.4853, 0.9645], ["Si", 0.2317, 0.9076, 0.8863], ["Si", 0.4704, 0.5119, 0.6623], ["Be", 0.1548, 0.849, 0.7798], ["O", 0.1894, 0.7436, 0.8981], ["O", 0.9733, 0.4775, 0.6263], ["O", 0.688, 0.3387, 0.9661], ["O", 0.9125, 0.6861, 0.8271], ["Si", 0.5081, 0.3511, 0.7456], ["O", 0.7945, 0.4927, 0.8757], ["O", 0.0264, 0.9837, 0.7208], ["O", 0.3605, 0.1814, 0.9617], ["Si", 0.6882, 0.0217, 0.6391], ["Si", 0.8827, 0.9836, 0.73], ["O", 0.1621, 0.3571, 0.9635], ["O", 0.1239, 0.6278, 0.6688], ["Si", 0.7957, 0.4456, 0.7115], ["O", 0.9735, 0.3317, 0.6739], ["O", 0.7341, 0.0571, 0.6733], ["O", 0.3244, 0.9089, 0.765], ["Si", 0.1432, 0.0638, 0.6472], ["O", 0.6636, 0.0926, 0.7594], ["Be", 0.2696, 0.0106, 0.9445], ["Si", 0.7615, 0.9858, 0.8295], ["Si", 0.9766, 0.4804, 0.6607], ["Be", 0.1878, 0.2878, 0.8217], ["O", 0.326, 0.6862, 0.628], ["O", 0.5651, 0.3689, 0.9185], ["O", 0.1308, 0.2446, 0.8537], ["O", 0.781, 0.2808, 0.715], ["O", 0.4711, 0.3515, 0.6706], ["O", 0.3551, 0.8801, 0.6705], ["Si", 0.4971, 0.7662, 0.7965], ["Si", 0.4441, 0.8486, 0.8519], ["O", 0.4994, 0.9826, 0.9657], ["Si", 0.0166, 0.2043, 0.8781], ["O", 0.2885, 0.0199, 0.9123], ["O", 0.8328, 0.2011, 0.9634], ["O", 0.6476, 0.4304, 0.7233], ["O", 0.6256, 0.932, 0.8524], ["Be", 0.1832, 0.3432, 0.6579], ["O", 0.5884, 0.6437, 0.6792], ["O", 0.928, 0.5493, 0.7322], ["O", 0.067, 0.9166, 0.7914], ["O", 0.8549, 0.69, 0.6284], ["O", 0.3791, 0.7006, 0.8706], ["O", 0.4854, 0.1939, 0.755], ["O", 0.638, 0.8367, 0.9643], ["O", 0.1569, 0.3305, 0.6262], ["Be", 0.7199, 0.743, 0.6959], ["O", 0.352, 0.6893, 0.9668], ["O", 0.8729, 0.4319, 0.8211], ["O", 0.0482, 0.2598, 0.911], ["O", 0.7348, 0.8572, 0.7179], ["O", 0.6571, 0.9169, 0.8001], ["O", 0.9109, 0.0269, 0.878], ["O", 0.0897, 0.9045, 0.8701], ["Be", 0.3281, 0.7611, 0.7535], ["O", 0.6349, 0.5062, 0.8314], ["Si", 0.7774, 0.6, 0.851], ["Be", 0.0043, 0.8831, 0.6961], ["Be", 0.9602, 0.8468, 0.8173], ["Si", 0.3092, 0.6924, 0.9024], ["O", 0.8334, 0.1588, 0.8234], ["Be", 0.9238, 0.84, 0.9485], ["Si", 0.5055, 0.4781, 0.8081], ["O", 0.5401, 0.4463, 0.7744], ["O", 0.6484, 0.3356, 0.6271], ["O", 0.9287, 0.8442, 0.9165], ["O", 0.838, 0.4758, 0.6775], ["O", 0.4913, 0.4714, 0.9646], ["O", 0.4752, 0.9893, 0.7187], ["O", 0.3958, 0.7958, 0.8183], ["Be", 0.8762, 0.4037, 0.885], ["Si", 0.4904, 0.8339, 0.9533], ["O", 0.5381, 0.009, 0.6264], ["Si", 0.0415, 0.5453, 0.7553], ["Si", 0.9373, 0.3317, 0.8305], ["O", 0.8236, 0.1617, 0.6243], ["O", 0.5222, 0.6383, 0.8058], ["O", 0.4932, 0.5149, 0.6277]]}, "structure_after_r2scan": {"lattice_angstrom": [[9.228, 5.328, 0.0], [-9.228, 5.328, 0.0], [0.0, 0.0, 46.311]], "sites_fractional": [["Si", 0.9921, 0.4933, 0.5914], ["Si", 0.1673, 0.8283, 0.5911], ["Si", 0.9999, 0.0036, 0.5903], ["Si", 0.165, 0.3332, 0.5921], ["Si", 0.3309, 0.667, 0.5921], ["Si", 0.3261, 0.1601, 0.592], ["Si", 0.4979, 0.5008, 0.5929], ["Si", 0.6678, 0.8349, 0.5918], ["Si", 0.5063, 0.0013, 0.5912], ["Si", 0.6619, 0.3327, 0.5929], ["Si", 0.8368, 0.6696, 0.594], ["Si", 0.8336, 0.1681, 0.5893], ["C", 0.1621, 0.6608, 0.5781], ["C", 0.3354, 0.998, 0.5791], ["C", 0.1665, 0.1678, 0.5775], ["C", 0.3326, 0.5014, 0.5791], ["C", 0.4992, 0.8314, 0.5782], ["C", 0.4939, 0.331, 0.5796], ["C", 0.6676, 0.6671, 0.5799], ["C", 0.8328, 0.9995, 0.5772], ["C", 0.6667, 0.1695, 0.5773], ["C", 0.8296, 0.5001, 0.579], ["C", 0.0026, 0.8354, 0.5789], ["C", 0.9999, 0.3331, 0.5776], ["Si", 0.1655, 0.665, 0.5373], ["Si", 0.3341, 0.9999, 0.5376], ["Si", 0.167, 0.1673, 0.5371], ["Si", 0.3332, 0.5004, 0.5379], ["Si", 0.4998, 0.8326, 0.5374], ["Si", 0.4984, 0.3327, 0.538], ["Si", 0.667, 0.6668, 0.5382], ["Si", 0.8332, 0.9995, 0.5369], ["Si", 0.6665, 0.1675, 0.5371], ["Si", 0.8324, 0.5001, 0.5379], ["Si", 0.0004, 0.8334, 0.5377], ["Si", 0.0001, 0.3334, 0.5371], ["C", 0.1667, 0.5, 0.5239], ["C", 0.3333, 0.8333, 0.5239], ["C", 0.1667, 1.0, 0.5239], ["C", 0.3333, 0.3333, 0.5239], ["C", 0.5, 0.6667, 0.5239], ["C", 0.5, 0.1667, 0.5239], ["C", 0.6667, 0.5, 0.5239], ["C", 0.8333, 0.8333, 0.5239], ["C", 0.6667, 1.0, 0.5239], ["C", 0.8333, 0.3333, 0.5239], ["C", 0.0, 0.6667, 0.5239], ["C", 0.0, 0.1667, 0.5239], ["Si", 0.1667, 0.5, 0.483], ["Si", 0.3333, 0.8333, 0.483], ["Si", 0.1667, 1.0, 0.483], ["Si", 0.3333, 0.3333, 0.483], ["Si", 0.5, 0.6667, 0.483], ["Si", 0.5, 0.1667, 0.483], ["Si", 0.6667, 0.5, 0.483], ["Si", 0.8333, 0.8333, 0.483], ["Si", 0.6667, 1.0, 0.483], ["Si", 0.8333, 0.3333, 0.483], ["Si", 0.0, 0.6667, 0.483], ["Si", 0.0, 0.1667, 0.483], ["C", 0.1667, 0.6667, 0.4694], ["C", 0.3333, 0.0, 0.4694], ["C", 0.1667, 0.1667, 0.4694], ["C", 0.3333, 0.5, 0.4694], ["C", 0.5, 0.8333, 0.4694], ["C", 0.5, 0.3333, 0.4694], ["C", 0.6667, 0.6667, 0.4694], ["C", 0.8333, 0.0, 0.4694], ["C", 0.6667, 0.1667, 0.4694], ["C", 0.8333, 0.5, 0.4694], ["C", 0.0, 0.8333, 0.4694], ["C", 0.0, 0.3333, 0.4694], ["Si", 0.1667, 0.6667, 0.4286], ["Si", 0.3333, 0.0, 0.4286], ["Si", 0.1667, 0.1667, 0.4286], ["Si", 0.3333, 0.5, 0.4286], ["Si", 0.5, 0.8333, 0.4286], ["Si", 0.5, 0.3333, 0.4286], ["Si", 0.6667, 0.6667, 0.4286], ["Si", 0.8333, 0.0, 0.4286], ["Si", 0.6667, 0.1667, 0.4286], ["Si", 0.8333, 0.5, 0.4286], ["Si", 0.0, 0.8333, 0.4286], ["Si", 0.0, 0.3333, 0.4286], ["C", 1.0, 0.5, 0.4152], ["C", 0.1667, 0.8333, 0.4152], ["C", 0.0, 0.0, 0.4152], ["C", 0.1667, 0.3333, 0.4152], ["C", 0.3333, 0.6667, 0.4152], ["C", 0.3333, 0.1667, 0.4152], ["C", 0.5, 0.5, 0.4152], ["C", 0.6667, 0.8333, 0.4152], ["C", 0.5, 1.0, 0.4152], ["C", 0.6667, 0.3333, 0.4152], ["C", 0.8333, 0.6667, 0.4152], ["C", 0.8333, 0.1667, 0.4152], ["Si", 1.0, 0.5, 0.3743], ["Si", 0.1667, 0.8333, 0.3743], ["Si", 0.0, 0.0, 0.3743], ["Si", 0.1667, 0.3333, 0.3743], ["Si", 0.3333, 0.6667, 0.3743], ["Si", 0.3333, 0.1667, 0.3743], ["Si", 0.5, 0.5, 0.3743], ["Si", 0.6667, 0.8333, 0.3743], ["Si", 0.5, 1.0, 0.3743], ["Si", 0.6667, 0.3333, 0.3743], ["Si", 0.8333, 0.6667, 0.3743], ["Si", 0.8333, 0.1667, 0.3743], ["C", 0.1667, 0.6667, 0.3607], ["C", 0.3333, 0.0, 0.3607], ["C", 0.1667, 0.1667, 0.3607], ["C", 0.3333, 0.5, 0.3607], ["C", 0.5, 0.8333, 0.3607], ["C", 0.5, 0.3333, 0.3607], ["C", 0.6667, 0.6667, 0.3607], ["C", 0.8333, 0.0, 0.3607], ["C", 0.6667, 0.1667, 0.3607], ["C", 0.8333, 0.5, 0.3607], ["C", 0.0, 0.8333, 0.3607], ["C", 0.0, 0.3333, 0.3607], ["H", 0.1667, 0.6667, 0.3375], ["H", 0.3333, 0.0, 0.3375], ["H", 0.1667, 0.1667, 0.3375], ["H", 0.3333, 0.5, 0.3375], ["H", 0.5, 0.8333, 0.3375], ["H", 0.5, 0.3333, 0.3375], ["H", 0.6667, 0.6667, 0.3375], ["H", 0.8333, 0.0, 0.3375], ["H", 0.6667, 0.1667, 0.3375], ["H", 0.8333, 0.5, 0.3375], ["H", 0.0, 0.8333, 0.3375], ["H", 0.0, 0.3333, 0.3375], ["Si", 0.9983, 0.5002, 0.0001], ["Si", 0.1684, 0.8404, 0.9987], ["Si", 0.9989, 0.9968, 0.9985], ["Si", 0.1653, 0.3351, 0.9991], ["Si", 0.3332, 0.6669, 0.0019], ["Si", 0.3382, 0.1681, 0.9994], ["Si", 0.5002, 0.4965, 0.9996], ["Si", 0.6639, 0.8325, 0.9998], ["Si", 0.5003, 0.9982, 0.0011], ["Si", 0.6703, 0.3345, 0.0017], ["Si", 0.8369, 0.6707, 0.9993], ["Si", 0.8334, 0.168, 0.9997], ["C", 0.1653, 0.6684, 0.0123], ["C", 0.3363, 0.003, 0.0135], ["C", 0.1687, 0.1681, 0.0113], ["C", 0.3335, 0.4987, 0.013], ["C", 0.5, 0.8331, 0.0152], ["C", 0.5019, 0.3327, 0.0136], ["C", 0.6654, 0.6659, 0.0125], ["C", 0.8326, 0.0006, 0.0122], ["C", 0.6667, 0.1654, 0.0139], ["C", 0.8344, 0.5025, 0.0141], ["C", 0.0022, 0.8351, 0.0142], ["C", 0.0004, 0.3338, 0.0135], ["Si", 0.1655, 0.667, 0.0539], ["Si", 0.3336, 0.0007, 0.0543], ["Si", 0.167, 0.1666, 0.0534], ["Si", 0.3334, 0.4995, 0.0541], ["Si", 0.5003, 0.8334, 0.055], ["Si", 0.5002, 0.3329, 0.0545], ["Si", 0.6663, 0.6665, 0.0538], ["Si", 0.833, 1.0, 0.0537], ["Si", 0.6666, 0.1659, 0.0545], ["Si", 0.8339, 0.501, 0.0544], ["Si", 0.0005, 0.8335, 0.0541], ["Si", 0.0, 0.3331, 0.0542], ["C", 0.1667, 0.5, 0.0678], ["C", 0.3333, 0.8333, 0.0678], ["C", 0.1667, 1.0, 0.0678], ["C", 0.3333, 0.3333, 0.0678], ["C", 0.5, 0.6667, 0.0678], ["C", 0.5, 0.1667, 0.0678], ["C", 0.6667, 0.5, 0.0678], ["C", 0.8333, 0.8333, 0.0678], ["C", 0.6667, 1.0, 0.0678], ["C", 0.8333, 0.3333, 0.0678], ["C", 0.0, 0.6667, 0.0678], ["C", 0.0, 0.1667, 0.0678], ["Si", 0.1667, 0.5, 0.1087], ["Si", 0.3333, 0.8333, 0.1087], ["Si", 0.1667, 1.0, 0.1087], ["Si", 0.3333, 0.3333, 0.1087], ["Si", 0.5, 0.6667, 0.1087], ["Si", 0.5, 0.1667, 0.1087], ["Si", 0.6667, 0.5, 0.1087], ["Si", 0.8333, 0.8333, 0.1087], ["Si", 0.6667, 1.0, 0.1087], ["Si", 0.8333, 0.3333, 0.1087], ["Si", 0.0, 0.6667, 0.1087], ["Si", 0.0, 0.1667, 0.1087], ["C", 0.1667, 0.6667, 0.1224], ["C", 0.3333, 0.0, 0.1224], ["C", 0.1667, 0.1667, 0.1224], ["C", 0.3333, 0.5, 0.1224], ["C", 0.5, 0.8333, 0.1224], ["C", 0.5, 0.3333, 0.1224], ["C", 0.6667, 0.6667, 0.1224], ["C", 0.8333, 0.0, 0.1224], ["C", 0.6667, 0.1667, 0.1224], ["C", 0.8333, 0.5, 0.1224], ["C", 0.0, 0.8333, 0.1224], ["C", 0.0, 0.3333, 0.1224], ["Si", 0.1667, 0.6667, 0.1631], ["Si", 0.3333, 0.0, 0.1631], ["Si", 0.1667, 0.1667, 0.1631], ["Si", 0.3333, 0.5, 0.1631], ["Si", 0.5, 0.8333, 0.1631], ["Si", 0.5, 0.3333, 0.1631], ["Si", 0.6667, 0.6667, 0.1631], ["Si", 0.8333, 0.0, 0.1631], ["Si", 0.6667, 0.1667, 0.1631], ["Si", 0.8333, 0.5, 0.1631], ["Si", 0.0, 0.8333, 0.1631], ["Si", 0.0, 0.3333, 0.1631], ["C", 1.0, 0.5, 0.1766], ["C", 0.1667, 0.8333, 0.1766], ["C", 0.0, 0.0, 0.1766], ["C", 0.1667, 0.3333, 0.1766], ["C", 0.3333, 0.6667, 0.1766], ["C", 0.3333, 0.1667, 0.1766], ["C", 0.5, 0.5, 0.1766], ["C", 0.6667, 0.8333, 0.1766], ["C", 0.5, 1.0, 0.1766], ["C", 0.6667, 0.3333, 0.1766], ["C", 0.8333, 0.6667, 0.1766], ["C", 0.8333, 0.1667, 0.1766], ["Si", 1.0, 0.5, 0.2175], ["Si", 0.1667, 0.8333, 0.2175], ["Si", 0.0, 0.0, 0.2175], ["Si", 0.1667, 0.3333, 0.2175], ["Si", 0.3333, 0.6667, 0.2175], ["Si", 0.3333, 0.1667, 0.2175], ["Si", 0.5, 0.5, 0.2175], ["Si", 0.6667, 0.8333, 0.2175], ["Si", 0.5, 1.0, 0.2175], ["Si", 0.6667, 0.3333, 0.2175], ["Si", 0.8333, 0.6667, 0.2175], ["Si", 0.8333, 0.1667, 0.2175], ["C", 0.1667, 0.6667, 0.2311], ["C", 0.3333, 0.0, 0.2311], ["C", 0.1667, 0.1667, 0.2311], ["C", 0.3333, 0.5, 0.2311], ["C", 0.5, 0.8333, 0.2311], ["C", 0.5, 0.3333, 0.2311], ["C", 0.6667, 0.6667, 0.2311], ["C", 0.8333, 0.0, 0.2311], ["C", 0.6667, 0.1667, 0.2311], ["C", 0.8333, 0.5, 0.2311], ["C", 0.0, 0.8333, 0.2311], ["C", 0.0, 0.3333, 0.2311], ["H", 0.1667, 0.6667, 0.2542], ["H", 0.3333, 0.0, 0.2542], ["H", 0.1667, 0.1667, 0.2542], ["H", 0.3333, 0.5, 0.2542], ["H", 0.5, 0.8333, 0.2542], ["H", 0.5, 0.3333, 0.2542], ["H", 0.6667, 0.6667, 0.2542], ["H", 0.8333, 0.0, 0.2542], ["H", 0.6667, 0.1667, 0.2542], ["H", 0.8333, 0.5, 0.2542], ["H", 0.0, 0.8333, 0.2542], ["H", 0.0, 0.3333, 0.2542], ["O", 0.9308, 0.2913, 0.8675], ["O", 0.0867, 0.3722, 0.8148], ["O", 0.0493, 0.6272, 0.7834], ["Si", 0.4837, 0.0222, 0.7514], ["Si", 0.1877, 0.3593, 0.9295], ["Be", 0.7064, 0.4063, 0.9066], ["Si", 0.9369, 0.8636, 0.8846], ["O", 0.1853, 0.8723, 0.9644], ["O", 0.4677, 0.753, 0.7636], ["O", 0.5656, 0.1574, 0.6735], ["Si", 0.2464, 0.745, 0.6484], ["Be", 0.0026, 0.0075, 0.7894], ["O", 0.1986, 0.5925, 0.7443], ["Be", 0.7115, 0.9592, 0.7706], ["O", 0.3152, 0.4571, 0.6737], ["O", 0.3197, 0.0782, 0.6954], ["O", 0.8941, 0.1281, 0.7202], ["Si", 0.3347, 0.2366, 0.6929], ["Be", 0.9174, 0.7585, 0.6562], ["O", 0.0781, 0.9096, 0.6651], ["O", 0.3503, 0.3262, 0.8192], ["O", 0.0966, 0.1717, 0.7927], ["O", 0.3127, 0.3232, 0.922], ["O", 0.8165, 0.3509, 0.9172], ["O", 0.0081, 0.022, 0.626], ["Si", 0.8401, 0.184, 0.692], ["O", 0.1769, 0.8132, 0.6264], ["O", 0.8836, 0.9144, 0.822], ["O", 0.2273, 0.5159, 0.9162], ["O", 0.9663, 0.3359, 0.7628], ["O", 0.7983, 0.7211, 0.8686], ["O", 0.4522, 0.8008, 0.9193], ["Be", 0.8234, 0.2041, 0.7452], ["O", 0.2926, 0.1269, 0.6279], ["Be", 0.9461, 0.558, 0.8101], ["Be", 0.0571, 0.2869, 0.7862], ["O", 0.9899, 0.9817, 0.9642], ["O", 0.8684, 0.9846, 0.7651], ["O", 0.3677, 0.9213, 0.863], ["Si", 0.432, 0.0199, 0.6879], ["O", 0.3701, 0.3056, 0.7253], ["O", 0.1825, 0.1887, 0.6725], ["Si", 0.4433, 0.3334, 0.9414], ["Si", 0.83, 0.3362, 0.9524], ["O", 0.6791, 0.8653, 0.6274], ["Be", 0.5697, 0.277, 0.655], ["O", 0.8467, 0.6851, 0.965], ["O", 0.8689, 0.7353, 0.6882], ["O", 0.9751, 0.4775, 0.9645], ["Si", 0.2338, 0.8921, 0.8867], ["Si", 0.4747, 0.5031, 0.6625], ["Be", 0.1528, 0.8219, 0.7798], ["O", 0.1879, 0.7273, 0.8981], ["O", 0.9703, 0.4699, 0.6267], ["O", 0.6875, 0.3327, 0.9662], ["O", 0.9103, 0.6599, 0.8275], ["Si", 0.5061, 0.3301, 0.7465], ["O", 0.7913, 0.468, 0.8756], ["O", 0.0311, 0.9725, 0.7212], ["O", 0.3617, 0.1747, 0.9617], ["Si", 0.6873, 0.0141, 0.6389], ["Si", 0.886, 0.9695, 0.7303], ["O", 0.1593, 0.3458, 0.9637], ["O", 0.121, 0.6182, 0.6689], ["Si", 0.7939, 0.4259, 0.7124], ["O", 0.9707, 0.3208, 0.6746], ["O", 0.7341, 0.0435, 0.6732], ["O", 0.3217, 0.8838, 0.7643], ["Si", 0.1432, 0.0584, 0.6468], ["O", 0.6592, 0.0658, 0.7598], ["Be", 0.2729, 0.0024, 0.9449], ["Si", 0.76, 0.9589, 0.8297], ["Si", 0.9743, 0.469, 0.6609], ["Be", 0.1872, 0.2568, 0.8229], ["O", 0.3239, 0.6789, 0.6279], ["O", 0.5648, 0.36, 0.9186], ["O", 0.1281, 0.2212, 0.8544], ["O", 0.7768, 0.2604, 0.7157], ["O", 0.4731, 0.3414, 0.671], ["O", 0.3525, 0.8687, 0.6706], ["Si", 0.4919, 0.7409, 0.797], ["Si", 0.4433, 0.828, 0.8524], ["O", 0.4957, 0.9752, 0.9653], ["Si", 0.0138, 0.1817, 0.8787], ["O", 0.2908, 0.0054, 0.9124], ["O", 0.8307, 0.1922, 0.9639], ["O", 0.6475, 0.4119, 0.7248], ["O", 0.6246, 0.9066, 0.8525], ["Be", 0.1916, 0.3378, 0.6575], ["O", 0.5942, 0.6314, 0.6798], ["O", 0.9259, 0.5247, 0.7336], ["O", 0.0635, 0.8882, 0.7915], ["O", 0.8534, 0.6839, 0.6286], ["O", 0.3753, 0.6794, 0.8709], ["O", 0.4839, 0.1723, 0.7555], ["O", 0.6362, 0.8308, 0.9643], ["O", 0.1565, 0.3268, 0.6266], ["Be", 0.725, 0.7292, 0.6966], ["O", 0.3498, 0.6832, 0.9668], ["O", 0.8662, 0.4039, 0.8215], ["O", 0.0466, 0.2406, 0.9113], ["O", 0.7375, 0.8401, 0.7191], ["O", 0.6572, 0.885, 0.8001], ["O", 0.9082, 0.0042, 0.8781], ["O", 0.0916, 0.887, 0.8699], ["Be", 0.3251, 0.7345, 0.7534], ["O", 0.6322, 0.4882, 0.8323], ["Si", 0.7761, 0.578, 0.8517], ["Be", 0.0091, 0.8739, 0.696], ["Be", 0.9584, 0.8199, 0.8176], ["Si", 0.3073, 0.6759, 0.9028], ["O", 0.8299, 0.1314, 0.8231], ["Be", 0.929, 0.8323, 0.9493], ["Si", 0.5001, 0.452, 0.8092], ["O", 0.5372, 0.4227, 0.7756], ["O", 0.6483, 0.3284, 0.6273], ["O", 0.938, 0.8314, 0.917], ["O", 0.8358, 0.4615, 0.6786], ["O", 0.4892, 0.4648, 0.9645], ["O", 0.4763, 0.9751, 0.7182], ["O", 0.3961, 0.7791, 0.8187], ["Be", 0.8694, 0.3767, 0.8854], ["Si", 0.4885, 0.8266, 0.9533], ["O", 0.5379, 0.0032, 0.6265], ["Si", 0.0389, 0.5173, 0.7563], ["Si", 0.9317, 0.3043, 0.8307], ["O", 0.8222, 0.1557, 0.6246], ["O", 0.5032, 0.6057, 0.8071], ["O", 0.4944, 0.5079, 0.6279]]}, "definitions": "The barrier for holes is the channel's valence edge less the insulator's, and that for electrons is the insulator's conduction edge less the channel's. By our own rule, the glass's valence edge passes over one filled level for every 20 anions, which in oxides usually puts it 0.2 to 0.7 eV under the highest, and with nitrogen can put it further. Its conduction edge passes over up to as many empty levels that are spread over fewer than ten atoms.", "run_times": ["r²SCAN and HSE06 on the channel's crystal (8 atoms): 8 s on 16 vCPUs (Intel Xeon).", "melt, quench and vibrations of the glass with PET-MAD, 6 runs (125 atoms): 1,884 to 1,982 s each on 4 vCPUs (AMD EPYC).", "r²SCAN relaxation of the glass in the DFT code, 6 runs (125 atoms): 118 to 364 s each on 16 vCPUs (AMD EPYC).", "levels of the glass in the DFT code, once with HSE06 and twice with dielectric-dependent PBE0, 6 runs (125 atoms): 246 to 397 s each on 16 vCPUs (AMD EPYC, Intel Xeon).", "melt and quench of the insulator on the channel with PET-MAD, 10 runs (297 atoms): 698 to 1,826 s each on 16 vCPUs (AMD EPYC, Intel Xeon).", "r²SCAN relaxation of the stack in the DFT code, 10 runs (393 atoms): 160 to 346 s each on 16 vCPUs (AMD EPYC, Intel Xeon)."]}